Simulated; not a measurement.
{"formula": "Al(SO4)F", "space_group": "C2/c", "property": "band gap", "method": {"name": "HSE06, without phonons or spin–orbit coupling, but for the values that name the coupling", "program": "dft"}, "structure": {"cell": {"a": 6.549, "b": 7.651, "c": 6.81, "beta": 116.28}, "sites": [["Al", "4a", 0, 0, 0], ["S", "4e", 0, 0.3356, 0.25], ["O", "8f", 0.0803, 0.2257, 0.1201], ["O", "8f", 0.187, 0.448, 0.3962], ["F", "4e", 0, 0.9234, 0.25]], "relaxed_in": "r²SCAN", "starting_structure": "a calculated one from the Open Quantum Materials Database"}, "values": {"band_gap_eV": 8.41, "gap_type": "direct", "valence_top_at": "Γ", "conduction_bottom_at": "Γ", "least_direct_gap_eV": 8.41, "band_gap_with_spin_orbit_eV": 8.41}, "ground_state": {"method": "r²SCAN", "program": "dft", "energy_above_hull_meV_per_atom": 0, "band_gap_eV": 7.18, "magnetic_order": "none"}, "notes_on_the_results": {"notes": ["Spin–orbit coupling doesn't change the gap in r²SCAN on this structure, and so is taken not to change HSE06's.", "The remaining notes are on the crystal's structure and ground state.", "The crystal's relaxation began in space group P-1 with 14 atoms in the primitive cell, and ended within 0.03 Å of the higher symmetry of space group C2/c."], "on_the_method": {"known_error": "In our tests on 19 crystals other than halides to which it gave over 6 eV, HSE06 missed the measured gap, mostly an edge of absorption, by 0.65 eV on average, and was usually too narrow."}}, "run_times": {"this_property": ["HSE06 single point with band energies (14 atoms, 45 k-points, bands at 6 k-points): 13 s on 16 vCPUs (AMD EPYC).", "r²SCAN+SOC single point with band energies (14 atoms, 72 k-points, with a search for the band edges over many further k-points): 10 s on 16 vCPUs (AMD EPYC).", "Together these used 6.1 vCPU-minutes.", "Of these, the runs added for a study of the band edges with spin–orbit coupling (methods run: r²SCAN+SOC) used 2.7 vCPU-minutes.", "A calculation may also rest on runs that weren't added for it."]}}